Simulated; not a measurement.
{"formula": "CdSe2O5", "space_group": "C2/c", "property": "band gap under pressure", "method": {"name": "r²SCAN, from cells of slightly less and more volume with the shape and atoms relaxed, at 0 K", "program": "dft", "known_error": "In our tests of r²SCAN on nine mostly stiff crystals without moments, the gap's dE/d ln V was on average 1.0 eV from the measured one and its dE/dP 7 meV per GPa, though a soft crystal's error per GPa can be many times that."}, "notes": ["The remaining notes are on the crystal's structure and ground state.", "The gap in r²SCAN is typically 20 to 30% too narrow, by our tests."], "caution": "Some of these results are doubtful; see the notes after them.", "values": {"gap_slope_with_pressure_meV_per_GPa": 70.3, "gap_slope_with_log_volume_eV": -2.23, "least_direct_gap_slope_with_log_volume_eV": -0.95, "hydrostatic_bulk_modulus_GPa": 31.7}, "structure": {"cell": {"a": 8.116, "b": 11.36, "c": 6.063, "beta": 119.63}, "sites": [["Cd", "4e", 0, 0.0869, 0.25], ["Se", "8f", 0.1449, 0.3576, 0.1197], ["O", "4e", 0, 0.4149, 0.25], ["O", "8f", 0.1596, 0.0657, 0.6826], ["O", "8f", 0.2002, 0.2212, 0.2302]], "relaxed_in": "r²SCAN", "starting_structure": "a measured one from the Crystallography Open Database"}, "ground_state": {"method": "r²SCAN", "program": "dft", "energy_above_hull_meV_per_atom": 0, "band_gap_eV": 3.58, "magnetic_order": "none"}, "notes_on_the_results": {"notes": ["With 2% less and more volume (steps of 0.02 in ln V), and the shape and atoms relaxed, the pressure changes by +0.68 and −0.58 GPa, which is a bulk modulus of 31.7 GPa. Each 1% of volume changes a by 0.23%, b by 0.08% and c by 0.59%, and the angles too.", "The r²SCAN gap changes by +46 meV when squeezed and by −43 meV when stretched, so dE/d ln V is −2.23 eV and dE/dP is 70.3 meV per GPa.", "The least direct gap changes by +19 meV when squeezed and by −19 meV when stretched, so its dE/d ln V is −0.95 eV and its dE/dP is 29.9 meV per GPa.", "A slope of under 1 eV in the volume is within the method's error, so even its sign is unsure."]}, "run_times": {"this_property": ["r²SCAN relaxation in a fixed cell, 9 runs (16 atoms, 160 k-points): from 15 s (2 steps) to 34 s (7 steps) on 16 vCPUs (AMD EPYC), summing to 3.2 min.", "r²SCAN single point with band energies, 3 runs (16 atoms, 45 k-points, bands at 47 k-points): 8 to 10 s each on 16 vCPUs (AMD EPYC), summing to 27 s.", "Together these used 59 vCPU-minutes."]}}